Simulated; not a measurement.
{"compound": "Fe2(COS2)(CO)6", "formula": "C7Fe2O7S2", "g_per_mol": 371.9, "ligands_with_charges_guessed_from_their_bond_lengths": {"COS2": "O=C([S-])[S-], bound by 2 S to 2 metal atoms", "CO": "[C-]#[O+], bound by 1 C"}, "crystal": "The start is a measured structure (Nametkin et al., 1984, Journal of Organometallic Chemistry 276 393; COD 4031480). As it's used here, it's in Pnma and is made of molecules, with 4 C7Fe2O7S2 in a primitive cell.", "method": "Plane-wave PAW DFT in VASP 6.6.1, at 520 eV, without spin–orbit coupling. rev-vdW-DF2 relaxed the crystal, with its cell and in its starting symmetry unless a mode at Γ proved clearly unstable, and the free molecule. r²SCAN-D4, r²SCAN+rVV10 and, in all but the dearest crystals, PBE0-D4 are single points on those structures. The compound is taken to stay this crystal and to evaporate whole: melting, other crystal forms, the loss of a ligand and decomposition weren't calculated, so a value doesn't show that it can be sublimed. Each molecule is in a cube that keeps it over 9 Å from its images, with a dipole correction. The crystal's k-mesh is 3×2×2 for its energies, in a primitive cell of 6.6×12.6×13.8 Å. PBE0's exact exchange is cut off at 7 Å in both phases. No larger or smaller molecule was tried in the vapour. Every method shares rev-vdW-DF2's harmonic vibrations. The crystal has no thermal expansion or disorder, which overstates the entropy of sublimation and the pressure. The gas is ideal, with one conformer and any mirror image. Above its melting point the real pressure is the liquid's, which is lower. The vibrations come from finite differences, of 0.007 Å in the gas and 0.007 Å in the crystal, in a cell of 144 atoms at one k-point, with Phonopy and no dipole–dipole correction. Imaginary modes count as real, and none as under 8 cm⁻¹.", "known_errors": ["In a check against measurements, rev-vdW-DF2 met our marks for enthalpies and temperatures, but missed our mark for changes between like compounds. They're mostly halides, carbonyls, cyclopentadienyls and β-diketonates, with no amide or alkoxide. Some vibrations, single points and gases' shapes were redone after its first scores.", "On 69 measured crystals the enthalpy's mean error was 13% in rev-vdW-DF2, 13% in r²SCAN-D4, 19% in r²SCAN+rVV10 and 11% in PBE0-D4, with biases of +8%, +3%, +17% and +3%. Part of that is the measurements', as two of one compound differ by 13% on average, in the 39 that have several. In rev-vdW-DF2 the change between 92 like pairs was off by 14 kJ/mol (81% of its mean size), with the right sign in 40 of the 53 changes of 10 kJ/mol or more.", "On 29, the kelvins at which a measured pressure is reached were off by 8%, 12%, 8% and 12%, in that order of methods, and the pressures by a mean 1.0, 1.6, 1.0 and 1.7 powers of ten. For the 16 metal-organics, hypothetical packings included, log10 of the calculated pressure over the measured one averaged +1.2, +1.9, +0.1 and +2.4, and 9 M(acac)3's entropies of sublimation were 12 to 20% too high, which r²SCAN+rVV10's high enthalpies offset.", "Hypothetical packings were off by 24% in 25 enthalpies and 15% in 6 temperatures, in rev-vdW-DF2. The worst temperature, ZrBr4's, was off by -44%.", "A second DFT program, our DFT code, repeated 44 early crystals' static energies on the same structures. It differed by a mean 1.5% in r²SCAN+rVV10, but was always lower in rev-vdW-DF2: by 4 to 7% for compounds with carbon, and by up to 18% for halides.", "In small crystals, 680 eV (six tested) or finer grids (five) moved the static energies by 0.6% at most. Another 3 Å on the least vacuum and the mesh's least repeat (eleven) moved them by up to 0.3%, or 2% in SbI3. A larger cell for the vibrations moved six crystals' entropies by up to 1.6%, and their lowest optical modes by up to 7%, but in 39 whose first cell had forces of over 0.04 eV/Å it moved the entropy by up to 6%, and in 17 of those a low mode by 10 to 58%. ", "For a random 30 early molecules of over 35 atoms, a longer search of the gas's shapes, from another seed, gained at most 0.6 kJ/mol (0.3% of the static energy). "], "spin": {"net_unpaired_electrons": "0", "about": "No other spin of the crystal's own molecule was calculated."}, "sublimation": [{"change": "Fe2(COS2)(CO)6, crystal → Fe2(COS2)(CO)6, gas", "static_energy_kJ_per_mol": {"rev-vdW-DF2": 94.0, "r²SCAN-D4": 95.5, "r²SCAN+rVV10": 107.2, "PBE0-D4": 95.2, "range": "13.2 kJ/mol, 13% of their mean size"}, "enthalpy_at_298_K_kJ_per_mol": {"rev-vdW-DF2": 89.3, "r²SCAN-D4": 90.8, "r²SCAN+rVV10": 102.4, "PBE0-D4": 90.4, "range": "13.1 kJ/mol, 14% of their mean size"}, "entropy_at_298_K_and_1_bar_J_per_mol_K": 228, "zero_point_change_kJ_per_mol": -3.4}], "vapour_pressure_over_the_crystal": {"°C": [0, 25, 50, 100], "log10_Pa": {"r²SCAN-D4": [-0.4, 1.0, 2.2, 4.2], "r²SCAN+rVV10": [-2.7, -1.0, 0.4, 2.6], "PBE0-D4": [-0.4, 1.1, 2.3, 4.2]}, "K_at_which_it_is_133_Pa_(1_Torr)": {"rev-vdW-DF2": 315, "r²SCAN-D4": 320, "r²SCAN+rVV10": 362, "PBE0-D4": 319, "range": "47 K, 14% of their mean size"}}, "parts_of_the_first_static_energy_kJ_per_mol": {"parting_the_rigid_molecules_in_rev-vdW-DF2": 97.2, "their_relaxing_in_the_gas_in_rev-vdW-DF2": -3.1, "the_D4_term_of_r²SCAN-D4": 58.2, "the_D4_term_of_PBE0-D4": 103.6}, "in_rev-vdW-DF2": {"mean_bonds_Å": {"measured": {"Fe–C": 1.803, "Fe–S": 2.267, "Fe to Fe (bridged, and perhaps no bond)": 2.482}, "relaxed_crystal": {"Fe–C": 1.773, "Fe–S": 2.268, "Fe to Fe (bridged, and perhaps no bond)": 2.482}, "gas": {"Fe–C": 1.775, "Fe–S": 2.27, "Fe to Fe (bridged, and perhaps no bond)": 2.477}}, "crystal": {"density_g_per_cm3": 2.129, "short_contacts_between_molecules_Å": {"S···O": 3.25, "O···C": 3.17, "O···O": 3.11, "Fe···O": 3.89}, "lowest_optical_modes_at_Γ_cm-1": "21 28 30 36 38 39 40 41 44 44 45 50", "space_group": "Pnma", "hall_symbol": "-P 2ac 2n", "cell_Å_and_degrees": [13.841, 12.619, 6.642, 90.0, 90.0, 90.0], "fractional_sites": "Fe 0.3778 0.6516 0.2711; S 0.2535 0.7500 0.3918; S 0.3281 0.7500 0.0045; O 0.5638 0.5990 0.0850; O 0.2750 0.4488 0.2368; O 0.4644 0.6121 0.6664; O 0.1316 0.7500 0.0617; C 0.4896 0.6201 0.1557; C 0.3166 0.5286 0.2442; C 0.4287 0.6289 0.5115; C 0.2117 0.7500 0.1304"}, "gas": {"Fe2(COS2)(CO)6": {"search": "The learned potential OrbMol-v2 relaxed 32 shaken starts, with any groups turned, and no other isomer tried. DFT relaxed the shape that it has in the crystal's start, and the potential's lowest. They ended within 0.3 kJ/mol.", "ligand_atoms_at_bonding_distance": "Fe has 3 C and 2 S (×2)", "dipole_D": 0.59, "symmetry_within_0.3_Å": {"symmetry_number": 2}, "lowest_modes_cm-1": "28 30 49 62 70 78 82 82 92 94 101 104", "structure_Å": "Fe -0.947 -0.801 0.131; Fe 0.947 0.795 0.163; S -0.890 1.080 -1.140; S 0.892 -1.035 -1.178; O -0.004 -2.807 2.049; O -2.938 -2.453 -1.265; O -2.730 0.427 2.109; O 2.726 -0.507 2.096; O 2.940 2.499 -1.165; O 0.000 2.727 2.155; O 0.003 0.068 -3.548; C -0.377 -2.015 1.290; C -2.149 -1.798 -0.725; C -2.026 -0.058 1.326; C 2.023 0.007 1.331; C 2.150 1.824 -0.652; C 0.374 1.964 1.367; C 0.002 0.045 -2.355"}}}, "run_times": ["r²SCAN single point on a molecule, to choose its spin, in VASP (18 atoms): 52 s on 16 vCPUs (Intel Xeon).", "rev-vdW-DF2 relaxation of a crystal and its cell in VASP (72 atoms): 2,530 s on 16 vCPUs (AMD EPYC).", "rev-vdW-DF2 force constants of a crystal by finite differences in VASP, 2 runs (144 atoms): 11,856 to 12,368 s each on 16 vCPUs (Intel Xeon).", "phonons and free energies from the force constants, in Phonopy (72 atoms): 3 s on 4 vCPUs (AMD EPYC).", "single points on a crystal, up to r²SCAN+rVV10, in VASP (72 atoms): 936 s on 16 vCPUs (Intel Xeon).", "single points on a crystal, up to PBE0, in VASP (72 atoms): 9,158 s on 32 vCPUs (Intel Xeon).", "rev-vdW-DF2 single point on a molecule in its crystal's shape, in VASP (18 atoms): 100 s on 16 vCPUs (AMD EPYC).", "a search of a molecule's shapes, with the learned potential OrbMol-v2 (18 atoms): 36 s on 8 vCPUs (Intel Xeon).", "rev-vdW-DF2 relaxation of a molecule in VASP, 2 runs (18 atoms): 1,157 to 1,309 s each on 16 vCPUs (AMD EPYC).", "rev-vdW-DF2 force constants of a molecule by finite differences in VASP (18 atoms): 2,270 s on 16 vCPUs (AMD EPYC).", "single points on a molecule, up to r²SCAN+rVV10, in VASP (18 atoms): 358 s on 16 vCPUs (AMD EPYC).", "single points on a molecule, up to PBE0, in VASP (18 atoms): 187 s on 16 vCPUs (Intel Xeon)."]}